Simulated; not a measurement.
{"material": "WSi₂N₄ on Bi₂Se₃", "family": "stacked monolayers of unlike semiconductors", "design": {"first": "Bi2Se3", "second": "WSi2N4"}, "what": "The band offsets of one monolayer on another. The barrier for an electron is the second sheet's conduction edge less the first's, and for a hole the first's valence edge less the second's. Where a sheet's two faces are of different elements, the one named last faces the other sheet. A polar sheet's free structure may be given either way up. No sheet's stability was tested. Structures are Cartesian, in Å.", "method": "The programs are VASP 6.6.1 (our patched build r9) and our DFT code, both without spin polarisation. Each free sheet is relaxed in r²SCAN+rVV10 in VASP, within its structure type, after a rough relaxation in PBEsol. Its band edges against the vacuum are from HSE06 in VASP, plus a shift by spin–orbit coupling. Its r²SCAN edges, which are given for comparison, are also VASP's, without the coupling. For Bi₂Se₃, the spin–orbit shift is the difference between HSE06's bands with and without the coupling, in our DFT code. That sheet's bands are then interpolated onto a finer k-mesh, with the help of r²SCAN's bands with the coupling, also from our DFT code. For WSi₂N₄, the spin–orbit shift is from r²SCAN in VASP. A slightly strained common cell gives the spacing, the binding and the dipole that joining makes, which is added to the offsets. The stack is relaxed in r²SCAN+rVV10 in VASP, with no dipole correction, and then in our DFT code, with a dipole correction, to forces of 0.03 eV/Å. Its binding and dipole are from single points in r²SCAN+rVV10 in our DFT code, with a dipole correction and without spin–orbit coupling. The common cell stands for a twisted or incommensurate stack, on which the spacing and binding depend. The sheets' mixing of states and screening of each other are left out, as are excitons, and an alloy is one ordered cell. The check against measurements used only VASP, with spin–orbit shifts from r²SCAN, so the steps in our DFT code are untested against measurement.", "check_against_measurements": {"summary": "No barrier for electrons was scored against a measurement in this family. Five between dichalcogenides of Mo, W or Pt were missed by 0.07 eV on average (Baranowski 2017, Li 2021, Catanzaro 2023, Zhao 2024, Zhang 2025). The one that was found for another sheet, from MoS₂ into BN, is converted from two measurements for holes that disagree (Xing 2020, Huberich 2026), and the calculation is 1.3 eV under their mean. The barrier for holes failed its check, mostly through doubtful measurements that it missed by up to 2.8 eV, as from WSe₂ into SnS₂ (Zribi 2019). It was 0.4 to 0.5 eV too small into BN from three dichalcogenides (Ulstrup 2019, Sushko 2020, Magorrian 2022), and 0.4 too large from MoSe₂ into PbI₂ (Xiao 2020). From WS₂ into GaS it is 0.97 eV, against 0.58 for stoichiometric GaS and 0.92 for a sulphur-poor film (Lu 2021). The least change below is a guess from those misses. No binding energy was checked.", "properties": {"barrier for electrons": {"bar": "unchecked", "least_change_taken_as_resolved": "0.6 eV"}}, "failed": {"barrier for holes": "an error in a change of 1.12 eV, against a bar of 0.35 and 1.07 for predicting no change, mostly through three doubtful measurements among nine"}}, "caution": "Some of these results are doubtful; see the notes after them.", "first": {"name": "Bi2Se3", "formula": "Bi2Se3", "structure_type": "five planes, like Bi₂Te₃", "edges_against_the_facing_vacuum_eV": {"r2SCAN": {"valence": -6.202, "conduction": -4.97}, "HSE06": {"valence": -6.421, "conduction": -4.964}, "HSE06_with_spin_orbit_shift": {"valence": -6.317, "conduction": -5.525}}, "edges_in_this_cell's_zone": ["0.41 Å⁻¹ from Γ", "Γ"], "gap_eV": 0.792, "least_direct_gap_eV": 1.094, "vacuum_rise_from_far_to_facing_side_eV": -0.0, "before_relaxing": {"symbols": ["Se", "Bi", "Se", "Bi", "Se"], "cell": [[4.23, 0.0, 0.0], [-2.115, 3.663287, 0.0], [0.0, 0.0, 19.64]], "positions": [[0.0, 0.0, 7.0], [0.0, 2.442192, 8.41], [2.115, 1.221096, 9.82], [0.0, 0.0, 11.23], [0.0, 2.442192, 12.64]]}, "relaxed": {"symbols": ["Se", "Bi", "Se", "Bi", "Se"], "cell": [[4.131116, 0.0, 0.0], [-2.065558, 3.577652, 0.0], [0.0, 0.0, 21.00581]], "positions": [[0.0, 0.0, 7.0], [0.0, 2.385101, 8.558279], [2.065558, 1.192551, 10.502905], [-0.0, 0.0, 12.447531], [0.0, 2.385101, 14.00581]]}}, "second": {"name": "WSi2N4", "formula": "WSi2N4", "structure_type": "seven planes, like MoSi₂N₄", "edges_against_the_facing_vacuum_eV": {"r2SCAN": {"valence": -5.199, "conduction": -2.913}, "HSE06": {"valence": -5.583, "conduction": -2.824}, "HSE06_with_spin_orbit_shift": {"valence": -5.598, "conduction": -2.868}}, "edges_in_this_cell's_zone": ["Γ", "K"], "gap_eV": 2.73, "least_direct_gap_eV": 2.76, "vacuum_rise_from_far_to_facing_side_eV": 0.0, "before_relaxing": {"symbols": ["N", "Si", "N", "W", "N", "Si", "N"], "cell": [[2.9484, 0.0, 0.0], [-1.4742, 2.553389, 0.0], [0.0, 0.0, 21.318539]], "positions": [[1.4742, 0.85113, 7.0], [0.0, 1.70226, 7.643982], [0.0, 1.70226, 9.463982], [0.0, 0.0, 10.659269], [0.0, 1.70226, 11.854557], [0.0, 1.70226, 13.674557], [1.4742, 0.85113, 14.318539]]}, "relaxed": {"symbols": ["N", "Si", "N", "W", "N", "Si", "N"], "cell": [[2.895136, 0.0, 0.0], [-1.447568, 2.507261, 0.0], [0.0, 0.0, 20.969224]], "positions": [[1.447568, 0.835754, 7.0], [0.0, 1.671507, 7.492922], [0.0, 1.671507, 9.227917], [0.0, -0.0, 10.484612], [0.0, 1.671507, 11.741307], [0.0, 1.671507, 13.476302], [1.447568, 0.835754, 13.969224]]}}, "alignment": "type II, with electrons in Bi₂Se₃ and holes in WSi₂N₄, 0.23 eV apart", "barriers_from_first_into_second_eV": {"electron": 2.504, "hole": -0.566}, "stack": {"principal_strains": [[0.0259, 0.0259], [-0.0241, -0.0241]], "spacing_A": 3.321, "rigid_binding_meV_per_A2": 15.36, "rise_of_second_sheet_by_the_dipole_eV": -0.152, "before_relaxing": {"symbols": ["Se", "Bi", "Se", "Bi", "Se", "Se", "Bi", "Se", "Bi", "Se", "Se", "Bi", "Se", "Bi", "Se", "Se", "Bi", "Se", "Bi", "Se", "N", "Si", "N", "W", "N", "Si", "N", "N", "Si", "N", "W", "N", "Si", "N", "N", "Si", "N", "W", "N", "Si", "N", "N", "Si", "N", "W", "N", "Si", "N", "N", "Si", "N", "W", "N", "Si", "N", "N", "Si", "N", "W", "N", "Si", "N", "N", "Si", "N", "W", "N", "Si", "N", "N", "Si", "N", "W", "N", "Si", "N", "N", "Si", "N", "W", "N", "Si", "N"], "cell": [[8.476461, 0.0, 0.0], [-4.23823, 7.340831, 0.0], [0.0, 0.0, 31.107034]], "positions": [[0.0, 0.0, 7.0], [0.0, 2.446943, 8.558279], [2.119115, 1.223472, 10.502905], [0.0, 0.0, 12.447531], [0.0, 2.446943, 14.00581], [-2.119115, 3.670416, 7.0], [-2.119115, 6.117359, 8.558279], [0.0, 4.893888, 10.502905], [-2.119115, 3.670416, 12.447531], [-2.119115, 6.117359, 14.00581], [4.23823, 0.0, 7.0], [4.238231, 2.446943, 8.558279], [6.357346, 1.223472, 10.502905], [4.23823, 0.0, 12.447531], [4.238231, 2.446943, 14.00581], [2.119115, 3.670416, 7.0], [2.119116, 6.117359, 8.558279], [4.238231, 4.893888, 10.502905], [2.119115, 3.670416, 12.447531], [2.119116, 6.117359, 14.00581], [5.960974, 3.432591, 24.107034], [-1.102744, 4.24824, 23.614112], [-1.102744, 4.24824, 21.879117], [-2.515487, 5.063887, 20.622422], [-1.102744, 4.24824, 19.365727], [-1.102744, 4.24824, 17.630732], [5.960974, 3.432591, 17.13781], [0.31, 3.432591, 24.107034], [1.722743, 4.24824, 23.614112], [1.722743, 4.24824, 21.879117], [0.31, 5.063887, 20.622422], [1.722743, 4.24824, 19.365727], [1.722743, 4.24824, 17.630732], [0.31, 3.432591, 17.13781], [3.135487, 3.432591, 24.107034], [4.54823, 4.24824, 23.614112], [4.54823, 4.24824, 21.879117], [3.135487, 5.063887, 20.622422], [4.54823, 4.24824, 19.365727], [4.54823, 4.24824, 17.630732], [3.135487, 3.432591, 17.13781], [7.373718, 0.985648, 24.107034], [0.31, 1.801296, 23.614112], [0.31, 1.801296, 21.879117], [-1.102743, 2.616944, 20.622422], [0.31, 1.801296, 19.365727], [0.31, 1.801296, 17.630732], [7.373718, 0.985648, 17.13781], [1.722744, 0.985648, 24.107034], [3.135487, 1.801296, 23.614112], [3.135487, 1.801296, 21.879117], [1.722744, 2.616944, 20.622422], [3.135487, 1.801296, 19.365727], [3.135487, 1.801296, 17.630732], [1.722744, 0.985648, 17.13781], [4.548231, 0.985648, 24.107034], [5.960974, 1.801296, 23.614112], [5.960974, 1.801296, 21.879117], [4.548231, 2.616944, 20.622422], [5.960974, 1.801296, 19.365727], [5.960974, 1.801296, 17.630732], [4.548231, 0.985648, 17.13781], [4.548231, 5.879535, 24.107034], [-2.515487, 6.695183, 23.614112], [-2.515487, 6.695183, 21.879117], [0.31, 0.17, 20.622422], [-2.515487, 6.695183, 19.365727], [-2.515487, 6.695183, 17.630732], [4.548231, 5.879535, 17.13781], [-1.102743, 5.879535, 24.107034], [0.31, 6.695183, 23.614112], [0.31, 6.695183, 21.879117], [3.135487, 0.17, 20.622422], [0.31, 6.695183, 19.365727], [0.31, 6.695183, 17.630732], [-1.102743, 5.879535, 17.13781], [1.722744, 5.879535, 24.107034], [3.135487, 6.695183, 23.614112], [3.135487, 6.695183, 21.879117], [5.960974, 0.17, 20.622422], [3.135487, 6.695183, 19.365727], [3.135487, 6.695183, 17.630732], [1.722744, 5.879535, 17.13781]]}, "relaxed": {"symbols": ["Se", "Bi", "Se", "Bi", "Se", "Se", "Bi", "Se", "Bi", "Se", "Se", "Bi", "Se", "Bi", "Se", "Se", "Bi", "Se", "Bi", "Se", "N", "Si", "N", "W", "N", "Si", "N", "N", "Si", "N", "W", "N", "Si", "N", "N", "Si", "N", "W", "N", "Si", "N", "N", "Si", "N", "W", "N", "Si", "N", "N", "Si", "N", "W", "N", "Si", "N", "N", "Si", "N", "W", "N", "Si", "N", "N", "Si", "N", "W", "N", "Si", "N", "N", "Si", "N", "W", "N", "Si", "N", "N", "Si", "N", "W", "N", "Si", "N"], "cell": [[8.476461, 0.0, 0.0], [-4.23823, 7.340831, 0.0], [0.0, 0.0, 31.312934]], "positions": [[4.204789, 7.235924, 7.117348], [-0.03324, 2.344719, 8.616802], [2.093097, 1.121956, 10.512785], [4.208462, 7.237049, 12.404322], [-0.029943, 2.333411, 13.915326], [6.327525, 3.567664, 7.11181], [-2.149968, 6.011012, 8.616868], [-0.033684, 4.78819, 10.519201], [6.323353, 3.563711, 12.415109], [-2.158028, 6.017184, 13.91453], [-0.031809, 7.233031, 7.114486], [4.206693, 2.342895, 8.617856], [6.31977, 1.123629, 10.515209], [4.205013, -0.102273, 12.411345], [4.204727, 2.341643, 13.919047], [2.084029, 3.568299, 7.114418], [2.084938, 6.011758, 8.619025], [4.207843, 4.781815, 10.514539], [2.088908, 3.562309, 12.409193], [2.096309, 6.015889, 13.904386], [5.971013, 3.465805, 24.277797], [-1.092745, 4.281408, 23.755947], [-1.093287, 4.281153, 22.026087], [-2.50556, 5.097345, 20.753931], [-1.092867, 4.281283, 19.484412], [-1.092377, 4.281543, 17.755308], [5.97203, 3.466212, 17.227702], [0.320042, 3.465763, 24.277823], [1.732954, 4.281433, 23.756454], [1.733273, 4.281106, 22.02677], [0.319951, 5.096989, 20.756654], [1.733092, 4.28069, 19.487508], [1.73282, 4.281306, 17.759756], [0.321085, 3.468218, 17.237065], [3.145834, 3.465783, 24.277825], [4.558436, 4.281392, 23.755456], [4.558755, 4.281193, 22.02543], [3.146104, 5.097179, 20.755284], [4.558533, 4.281756, 19.481299], [4.558276, 4.281707, 17.750694], [3.143836, 3.467165, 17.232236], [7.383799, 1.019014, 24.277532], [0.320084, 1.834565, 23.755484], [0.319997, 1.834546, 22.025627], [-1.092507, 2.649977, 20.753998], [0.320462, 1.833964, 19.481075], [0.320288, 1.834381, 17.749537], [7.383153, 1.017545, 17.229983], [1.732916, 1.018915, 24.277187], [3.145734, 1.834616, 23.755534], [3.145937, 1.834858, 22.02561], [1.732853, 2.649652, 20.7548], [3.145029, 1.834317, 19.481504], [3.145379, 1.83437, 17.750556], [1.733282, 1.018828, 17.225935], [4.558409, 1.019124, 24.277896], [5.97106, 1.83466, 23.755537], [5.970992, 1.835171, 22.025548], [4.558347, 2.650284, 20.753241], [5.971454, 1.834643, 19.481788], [5.9713, 1.834293, 17.751272], [4.558777, 1.016289, 17.234353], [4.558444, 5.91265, 24.277561], [-2.505368, 6.728357, 23.755529], [-2.505543, 6.728361, 22.025699], [0.320459, 0.203524, 20.754426], [-2.505807, 6.729173, 19.481565], [-2.5054, 6.728662, 17.750435], [4.557116, 5.913114, 17.229686], [-1.092746, 5.912718, 24.27792], [0.320121, 6.728505, 23.756594], [0.319965, 6.728939, 22.02697], [3.145112, 0.2036, 20.755048], [0.319599, 6.729061, 19.488429], [0.320018, 6.728457, 17.761086], [-1.089934, 5.912722, 17.239019], [1.732961, 5.912799, 24.278288], [3.145658, 6.728427, 23.756044], [3.146061, 6.728646, 22.026319], [5.971418, 0.203716, 20.755582], [3.146706, 6.729126, 19.485004], [3.145881, 6.728615, 17.755796], [1.731549, 5.912414, 17.248992]]}}, "notes_on_the_results": {"warnings": ["Whatever its alignment is said to be, the junction has next to no gap, by HSE06's or r²SCAN's edges or at the k-points of the strained stack. Electrons can then cross between the sheets, which the stack's coarse k-mesh counts badly, so the dipole, the barriers and the type of alignment are unreliable."]}, "run_times": ["HSE06 bands of a free sheet in our DFT code, on 12×12 k-points (5 atoms): 28 s on 16 vCPUs (Intel Xeon).", "HSE06 bands of a free sheet with spin–orbit coupling in our DFT code, on 12×12 k-points (5 atoms): 960 s on 16 vCPUs (Intel Xeon).", "r²SCAN bands of a free sheet with spin–orbit coupling in our DFT code, on 24×24 k-points (5 atoms): 79 s on 16 vCPUs (Intel Xeon).", "relaxation in r²SCAN+rVV10, in our DFT code (83 atoms): 161 s on 8 vCPUs (Intel Xeon).", "single point in r²SCAN+rVV10, in our DFT code, 3 runs (20 to 83 atoms): 29 to 75 s each on 8 vCPUs (AMD EPYC)."]}